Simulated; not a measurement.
{"formula": "Mn7ZnN2", "space_group": "P4/mmm", "property": "relaxed structure and formation energy", "method": {"name": "r²SCAN", "program": "dft", "known_error": "On magnetic metals in our tests, it missed measured formation enthalpies by 0.08 eV per atom and volumes by 2% on average. Its competing phases and elements may have used one too. Put on one zero, their energies agreed within 0.13 meV per atom in nine of ten, but about one magnetic run in fifty ended in another state."}, "notes": ["A learned potential took the relaxation's first steps, and DFT finished it. No distortion of lower symmetry was looked for, except any that an order of spins or orbitals brings, so the crystal may be unstable against one.", "The hull is built from a list of measured and predicted phases of these elements, in the same method. Most of those were relaxed by a learned potential and then loosely by DFT, which in a few left the potential's cell as it was.", "In our tests the cohesive energies of 22 transition metals missed by 0.4 eV per atom on average, and a compound carries its elements' errors in proportion.", "The states at the Fermi level are averaged over about 0.1 eV.", "A label such as Mn1 counts that element's sites, in the structure's order.", "Our list of phases has no other structure of this formula, so none was compared.", "r²SCAN can give a metal moments that are too large, or that the real one lacks, and can choose the wrong order.", "r²SCAN's large moments on Mn made several metals' volumes over 5% too large in our tests."], "structure": {"cell": {"a": 3.967, "c": 7.715}, "sites": [["Mn", "1a", 0, 0, 0], ["Mn", "1b", 0, 0, 0.5], ["Mn", "1c", 0.5, 0.5, 0], ["Mn", "4i", 0, 0.5, 0.2371], ["Zn", "1d", 0.5, 0.5, 0.5], ["N", "2g", 0, 0, 0.2471]], "relaxed_in": "r²SCAN", "before_relaxation": {"source": "a calculated one, made by putting other elements into a structure from the Materials Project or the Crystallography Open Database and relaxing it with the learned potential PET-OMat", "space_group": "P4/mmm", "cell": {"a": 3.749, "c": 7.662}, "sites": [["Mn", "1a", 0, 0, 0], ["Mn", "1b", 0, 0, 0.5], ["Mn", "1c", 0.5, 0.5, 0], ["Mn", "4i", 0, 0.5, 0.2275], ["Zn", "1d", 0.5, 0.5, 0.5], ["N", "2g", 0, 0, 0.2489]]}}, "values": {"formation_energy_eV_per_atom": -0.36, "energy_above_hull_meV_per_atom": 0, "cohesive_energy_eV_per_atom": 3.72, "band_gap_eV": 0.0, "states_at_fermi_level_per_eV_per_atom": 0.24, "unenhanced_sommerfeld_coefficient_mJ_per_K2_per_mol_of_atoms": 0.57, "density_g_per_cm3": 6.54, "volume_Å3_per_atom": 12.14, "magnetic_order": "ferrimagnetic", "kind_of_order_is_decided_in_this_method": true, "net_moment_μB_per_formula_unit": 11.54, "dimensions_of_bonding": 3, "is_polar": false, "nearest_neighbours_Å": {"Mn–N": 1.91, "Mn–Mn": 2.7, "Mn–Zn": 2.8}, "neighbours": {"Mn1": "2 N at 1.91 Å (180° apart) and 12 Mn (8 at 2.70 and 4 at 2.80 Å)", "Mn2": "2 N at 1.95 Å (180° apart), 4 Zn at 2.80 Å and 8 Mn at 2.84 Å", "Mn3": "12 Mn (8 at 2.70 and 4 at 2.80 Å) [cuboctahedron]", "Mn4": "2 N at 1.98 Å (176° apart), 10 Mn (4 at 2.70, 4 at 2.80 and 2 at 2.84 Å) and 2 Zn at 2.84 Å", "Zn": "12 Mn (4 at 2.80 and 8 at 2.84 Å) [cuboctahedron]", "N": "6 Mn (1 at 1.91, 1 at 1.95 and 4 at 1.98 Å) [NMn₆ octahedron]"}, "shortest_distances_of_other_pairs_Å": {"Zn–Zn": 3.97}, "lowest_mixture_of_other_formulas": [{"formula": "Mn4N", "space_group": "Pm-3m", "share_of_atoms": 0.5, "formation_energy_eV_per_atom": -0.31, "structure_is_from": "the Materials Project"}, {"formula": "Mn3ZnN", "space_group": "Pm-3m", "share_of_atoms": 0.5, "formation_energy_eV_per_atom": -0.362, "structure_is_from": "the Materials Project"}], "energy_above_that_mixture_meV_per_atom": -24}, "notes_on_the_results": {"notes": ["The formation energy is relative to antiferromagnetic δ-Mn (lower in r²SCAN than its usual form), hcp Zn and N₂ molecules.", "Its electrons could fill whole bands, but these overlap the next by at least 1.43 eV."]}, "run_times": {"relaxation_and_ground_state": ["r²SCAN single point, 31 runs (10 atoms, spin-polarised): from 9 s (100 k-points) to 49 s (384 k-points, light settings) on 4 vCPUs (AMD EPYC), summing to 13 min.", "r²SCAN single point, 11 runs (spin-polarised): from 12 s (10 atoms, 810 k-points) to 24 s (20 atoms, 200 k-points, light settings) on 16 vCPUs (AMD EPYC), summing to 3.0 min.", "r²SCAN relaxation, 8 runs (spin-polarised): from 12 s (10 atoms, 294 k-points, 4 steps) to 29 s (20 atoms, 196 k-points, 5 steps) on 16 vCPUs (AMD EPYC), summing to 2.5 min.", "r²SCAN single point with band energies (10 atoms, 810 k-points, bands at 186 k-points, spin-polarised): 16 s on 16 vCPUs (AMD EPYC).", "Together these used 2.4 vCPU-hours."]}}